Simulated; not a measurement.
{"series": "A free film of a compound in the phase polar orthorhombic (Pca2₁) with (011) faces, 8 layers of cations thick, in a 1×2 cell, at its crystal's own lattice, with 3 × (F⁻ added on the polarisation's positive face and O replaced by F on its negative one) in the cell", "what_changes": "the compound", "about": "These values are gathered from the members' own records, and the series may have further members that aren't given here. A pair of members is compared in the methods that have both. The methods disagree on it if two put it in opposite orders, each by more than any stated margin, and it's otherwise too close to tell if one is within that margin. Signs are counted likewise. A percentage is null where the mean size is within the margin. Agreement between methods doesn't show that they're right.", "quantities": [{"quantity": "the film's energy over the compound's usual crystal, against free HF and H2O at 0 K, in meV per cation", "methods_and_checks": ["Single points, in VASP unless another code is named, on r²SCAN+rVV10 structures that the learned potential PET-MAD searched, at 0 K with static nuclei. One-shot HSE06 is HSE06's energy and levels on r²SCAN+rVV10's orbitals, without self-consistency. It hasn't been checked against measurements. A search with twice the effort, from another seed, found a lower form, by over 0.02 J/m², in 3 of 34 films with an ending or moved ions that keep their phase. The largest gain was 0.09 J/m², or 8% of their mean surface energy. The records give the forms so found, but a film with no such start may have missed as much."], "members": [{"member": "HfO2", "note": "A film that we count as having left this phase is 0.07 J/m² lower in r²SCAN+rVV10. Its faces have over 11 μC/cm² of uncancelled charge. The bare film that its change counts from is only metastable, 0.36 J/m² over one that has left the phase, in r²SCAN+rVV10.", "r²SCAN+rVV10": 338.5, "r²SCAN": 290.4, "PBEsol": 274.7, "LDA": 303.8, "one-shot HSE06": 279.3}, {"member": "ZrO2", "note": "Its faces have over 11 μC/cm² of uncancelled charge. The bare film that its change counts from is only metastable, 0.37 J/m² over one that has left the phase, in r²SCAN+rVV10. It seems to have split into two opposed polar domains, so no shift is given.", "r²SCAN+rVV10": 272.8, "r²SCAN": 226.8, "PBEsol": 222.8, "LDA": 254.0, "one-shot HSE06": 226.6}, {"member": "Hf0.5Zr0.5O2", "note": "Its faces have over 11 μC/cm² of uncancelled charge. The bare film that its change counts from is only metastable, 0.35 J/m² over one that has left the phase, in r²SCAN+rVV10. It seems to have split into two opposed polar domains, so no shift is given.", "r²SCAN+rVV10": 294.1, "r²SCAN": 246.8, "PBEsol": 238.9, "LDA": 269.5, "one-shot HSE06": 240.8}], "agreement": {"margin": 3.0, "all methods": {"on_each_member's_sign": {"agree": 3, "disagree": 0}, "on_each_pair's_order": {"agree": 3, "disagree": 0}}, "r²SCAN against r²SCAN+rVV10": {"on_each_member's_sign": {"agree": 3, "disagree": 0}, "on_each_pair's_order": {"agree": 3, "disagree": 0}, "mean_difference": -47.1, "mean_absolute_difference_as_percent_of_the_mean_size": 15.6, "mean_absolute_difference_in_changes_between_members_as_percent_of_their_mean_size": 3.2}, "PBEsol against r²SCAN+rVV10": {"on_each_member's_sign": {"agree": 3, "disagree": 0}, "on_each_pair's_order": {"agree": 3, "disagree": 0}, "mean_difference": -56.3, "mean_absolute_difference_as_percent_of_the_mean_size": 18.7, "mean_absolute_difference_in_changes_between_members_as_percent_of_their_mean_size": 21.0}, "LDA against r²SCAN+rVV10": {"on_each_member's_sign": {"agree": 3, "disagree": 0}, "on_each_pair's_order": {"agree": 3, "disagree": 0}, "mean_difference": -26.0, "mean_absolute_difference_as_percent_of_the_mean_size": 8.6, "mean_absolute_difference_in_changes_between_members_as_percent_of_their_mean_size": 24.2}, "one-shot HSE06 against r²SCAN+rVV10": {"on_each_member's_sign": {"agree": 3, "disagree": 0}, "on_each_pair's_order": {"agree": 3, "disagree": 0}, "mean_difference": -52.9, "mean_absolute_difference_as_percent_of_the_mean_size": 17.5, "mean_absolute_difference_in_changes_between_members_as_percent_of_their_mean_size": 19.8}}}, {"quantity": "the film's gap, in eV", "methods_and_checks": ["Single points, in VASP unless another code is named, on r²SCAN+rVV10 structures that the learned potential PET-MAD searched, at 0 K with static nuclei. One-shot HSE06 is HSE06's energy and levels on r²SCAN+rVV10's orbitals, without self-consistency. The crystals' ionisation energies in HSE06, one-shot or self-consistent, against 9 from photoemission on oxides and GaN: 7% off on average (our mark is 10%), and 3 are too large in size; the changes between them are 71% off (mark 50%), and 24 of 27 go the right way. This missed our marks. A search with twice the effort, from another seed, found a lower form, by over 0.02 J/m², in 3 of 34 films with an ending or moved ions that keep their phase. The largest gain was 0.09 J/m², or 8% of their mean surface energy. The records give the forms so found, but a film with no such start may have missed as much. One-shot gaps are wider than self-consistent ones by 10% in TiO2, 32% in CeO2, and within 5% of them in our other compounds that had both."], "members": [{"member": "HfO2", "note": "A film that we count as having left this phase is 0.07 J/m² lower in r²SCAN+rVV10. Its faces have over 11 μC/cm² of uncancelled charge. The bare film that its change counts from is only metastable, 0.36 J/m² over one that has left the phase, in r²SCAN+rVV10.", "r²SCAN+rVV10": 4.21, "one-shot HSE06": 5.32}, {"member": "ZrO2", "note": "Its faces have over 11 μC/cm² of uncancelled charge. The bare film that its change counts from is only metastable, 0.37 J/m² over one that has left the phase, in r²SCAN+rVV10. It seems to have split into two opposed polar domains, so no shift is given.", "r²SCAN+rVV10": 3.9, "one-shot HSE06": 5.07}, {"member": "Hf0.5Zr0.5O2", "note": "Its faces have over 11 μC/cm² of uncancelled charge. The bare film that its change counts from is only metastable, 0.35 J/m² over one that has left the phase, in r²SCAN+rVV10. It seems to have split into two opposed polar domains, so no shift is given.", "r²SCAN+rVV10": 4.03, "one-shot HSE06": 5.21}], "agreement": {"margin": 0.05, "one-shot HSE06 against r²SCAN+rVV10": {"on_each_member's_sign": {"agree": 3, "disagree": 0}, "on_each_pair's_order": {"agree": 3, "disagree": 0}, "mean_difference": 1.15, "mean_absolute_difference_as_percent_of_the_mean_size": 28.5, "mean_absolute_difference_in_changes_between_members_as_percent_of_their_mean_size": 22.6}}}, {"quantity": "the energy of the change from the bare film, against free HF and H2O at 0 K, in eV for each pair of charges", "methods_and_checks": ["Single points, in VASP unless another code is named, on r²SCAN+rVV10 structures that the learned potential PET-MAD searched, at 0 K with static nuclei. One-shot HSE06 is HSE06's energy and levels on r²SCAN+rVV10's orbitals, without self-consistency. It hasn't been checked against measurements. A search with twice the effort, from another seed, found a lower form, by over 0.02 J/m², in 3 of 34 films with an ending or moved ions that keep their phase. The largest gain was 0.09 J/m², or 8% of their mean surface energy. The records give the forms so found, but a film with no such start may have missed as much."], "members": [{"member": "HfO2", "note": "A film that we count as having left this phase is 0.07 J/m² lower in r²SCAN+rVV10. Its faces have over 11 μC/cm² of uncancelled charge. The bare film that its change counts from is only metastable, 0.36 J/m² over one that has left the phase, in r²SCAN+rVV10.", "r²SCAN+rVV10": -3.53, "r²SCAN": -3.396, "PBEsol": -3.129, "LDA": -3.396, "one-shot HSE06": -3.137}, {"member": "ZrO2", "note": "Its faces have over 11 μC/cm² of uncancelled charge. The bare film that its change counts from is only metastable, 0.37 J/m² over one that has left the phase, in r²SCAN+rVV10. It seems to have split into two opposed polar domains, so no shift is given.", "r²SCAN+rVV10": -3.561, "r²SCAN": -3.436, "PBEsol": -3.134, "LDA": -3.392, "one-shot HSE06": -3.183}, {"member": "Hf0.5Zr0.5O2", "note": "Its faces have over 11 μC/cm² of uncancelled charge. The bare film that its change counts from is only metastable, 0.35 J/m² over one that has left the phase, in r²SCAN+rVV10. It seems to have split into two opposed polar domains, so no shift is given.", "r²SCAN+rVV10": -3.622, "r²SCAN": -3.494, "PBEsol": -3.194, "LDA": -3.445, "one-shot HSE06": -3.239}], "agreement": {"margin": 0.03, "all methods": {"on_each_member's_sign": {"agree": 3, "disagree": 0}, "on_each_pair's_order": {"agree": 2, "disagree": 0, "too_close_to_tell": 1}}, "r²SCAN against r²SCAN+rVV10": {"on_each_member's_sign": {"agree": 3, "disagree": 0}, "on_each_pair's_order": {"agree": 3, "disagree": 0}, "mean_difference": 0.129, "mean_absolute_difference_as_percent_of_the_mean_size": 3.6, "mean_absolute_difference_in_changes_between_members_as_percent_of_their_mean_size": 9.8}, "PBEsol against r²SCAN+rVV10": {"on_each_member's_sign": {"agree": 3, "disagree": 0}, "on_each_pair's_order": {"agree": 2, "disagree": 0, "too_close_to_tell": 1}, "mean_difference": 0.419, "mean_absolute_difference_as_percent_of_the_mean_size": 11.7, "mean_absolute_difference_in_changes_between_members_as_percent_of_their_mean_size": 29.3}, "LDA against r²SCAN+rVV10": {"on_each_member's_sign": {"agree": 3, "disagree": 0}, "on_each_pair's_order": {"agree": 2, "disagree": 0, "too_close_to_tell": 1}, "mean_difference": 0.16, "mean_absolute_difference_as_percent_of_the_mean_size": 4.5, "mean_absolute_difference_in_changes_between_members_as_percent_of_their_mean_size": 46.7}, "one-shot HSE06 against r²SCAN+rVV10": {"on_each_member's_sign": {"agree": 3, "disagree": 0}, "on_each_pair's_order": {"agree": 3, "disagree": 0}, "mean_difference": 0.385, "mean_absolute_difference_as_percent_of_the_mean_size": 10.8, "mean_absolute_difference_in_changes_between_members_as_percent_of_their_mean_size": 16.3}}}, {"quantity": "the vacuum's level beside the polarisation's negative face, over that beside its positive one, in eV", "methods_and_checks": ["Single points, in VASP unless another code is named, on r²SCAN+rVV10 structures that the learned potential PET-MAD searched, at 0 K with static nuclei. One-shot HSE06 is HSE06's energy and levels on r²SCAN+rVV10's orbitals, without self-consistency. It hasn't been checked against measurements. A search with twice the effort, from another seed, found a lower form, by over 0.02 J/m², in 3 of 34 films with an ending or moved ions that keep their phase. The largest gain was 0.09 J/m², or 8% of their mean surface energy. The records give the forms so found, but a film with no such start may have missed as much."], "members": [{"member": "HfO2", "note": "A film that we count as having left this phase is 0.07 J/m² lower in r²SCAN+rVV10. Its faces have over 11 μC/cm² of uncancelled charge. The bare film that its change counts from is only metastable, 0.36 J/m² over one that has left the phase, in r²SCAN+rVV10.", "r²SCAN+rVV10": -0.61, "r²SCAN": -0.61, "PBEsol": -0.54, "LDA": -0.53}, {"member": "ZrO2", "note": "Its faces have over 11 μC/cm² of uncancelled charge. The bare film that its change counts from is only metastable, 0.37 J/m² over one that has left the phase, in r²SCAN+rVV10. It seems to have split into two opposed polar domains, so no shift is given.", "r²SCAN+rVV10": -0.25, "r²SCAN": -0.25, "PBEsol": -0.22, "LDA": -0.22}, {"member": "Hf0.5Zr0.5O2", "note": "Its faces have over 11 μC/cm² of uncancelled charge. The bare film that its change counts from is only metastable, 0.35 J/m² over one that has left the phase, in r²SCAN+rVV10. It seems to have split into two opposed polar domains, so no shift is given.", "r²SCAN+rVV10": -0.11, "r²SCAN": -0.11, "PBEsol": -0.1, "LDA": -0.09}], "agreement": {"margin": 0.05, "all methods": {"on_each_member's_sign": {"agree": 3, "disagree": 0}, "on_each_pair's_order": {"agree": 3, "disagree": 0}}, "r²SCAN against r²SCAN+rVV10": {"on_each_member's_sign": {"agree": 3, "disagree": 0}, "on_each_pair's_order": {"agree": 3, "disagree": 0}, "mean_difference": 0.0, "mean_absolute_difference_as_percent_of_the_mean_size": 0.0, "mean_absolute_difference_in_changes_between_members_as_percent_of_their_mean_size": 0.0}, "PBEsol against r²SCAN+rVV10": {"on_each_member's_sign": {"agree": 3, "disagree": 0}, "on_each_pair's_order": {"agree": 3, "disagree": 0}, "mean_difference": 0.0367, "mean_absolute_difference_as_percent_of_the_mean_size": 11.3, "mean_absolute_difference_in_changes_between_members_as_percent_of_their_mean_size": 12.0}, "LDA against r²SCAN+rVV10": {"on_each_member's_sign": {"agree": 3, "disagree": 0}, "on_each_pair's_order": {"agree": 3, "disagree": 0}, "mean_difference": 0.0433, "mean_absolute_difference_as_percent_of_the_mean_size": 13.4, "mean_absolute_difference_in_changes_between_members_as_percent_of_their_mean_size": 12.0}}}]}